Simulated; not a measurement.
{"formula": "VSbO4", "space_group": "I4_1md", "property": "infrared spectrum", "method": {"name": "r²SCAN+U (U = 1 eV on V), from the harmonic vibrations at Γ and the Born charges, with those charges from Berry phases, and with the electronic permittivity in HSE06", "program": "dft", "known_error": "In our tests of r²SCAN on 200 measured infrared and Raman lines of 41 crystals, half of the frequencies were within 1.6% and nine in ten within 7%, soft ones worst, but no intensity was compared with a measurement; none of those tests was on a magnet or was in r²SCAN+U."}, "notes": ["By symmetry, the optical modes are 6B1 + 2B2, seen in Raman spectra alone; 5A1 + 9E, seen in both Raman and infrared spectra; and 2A2, seen in neither.", "Only a few kinds of bond are examined in naming a mode's motion, so it may also stretch others.", "The lines are at their harmonic, transverse frequencies. Stability away from Γ wasn't calculated. Intensities are areas, averaged over directions and for a mole of the formula as it's written. A relative one has the largest as 100, and is null where symmetry forbids the line. Brackets give the direction of the field that is absorbed. Only the main shares of the kinetic energy are given.", "The values leave out spin–orbit coupling.", "The remaining notes are on the crystal's structure and ground state.", "r²SCAN can choose the wrong magnetic order, or give one to a crystal that really has none."], "caution": "Some of these results are doubtful; see the notes after them.", "structure": {"cell": {"a": 6.517, "c": 6.215}, "sites": [["V", "4a", 0, 0, 0], ["Sb", "4a", 0, 0, 0.4862], ["O", "8b", 0, 0.1923, 0.7371], ["O", "8b", 0, 0.1983, 0.2463]], "relaxed_in": "r²SCAN", "starting_structure": "a calculated one from the Materials Project"}, "values": {"infrared_active_lines": 14, "strongest_line_cm-1": 620, "its_intensity_km_per_mol": 1662, "total_intensity_km_per_mol": 5314, "highest_polar_longitudinal_frequency_cm-1": 789, "lines": [{"frequency_cm-1": 144, "symmetry": "B2", "relative_intensity": null, "raman_active": true, "kinetic_energy": "O 100%"}, {"frequency_cm-1": 155, "symmetry": "E (⊥ c)", "relative_intensity": 2, "raman_active": true, "kinetic_energy": "O 36%, Sb 36%, V 27%"}, {"frequency_cm-1": 198, "symmetry": "B1", "relative_intensity": null, "raman_active": true, "kinetic_energy": "Sb 69%, V 23%"}, {"frequency_cm-1": 244, "symmetry": "E (⊥ c)", "relative_intensity": 0, "raman_active": true, "kinetic_energy": "Sb 59%, V 36%"}, {"frequency_cm-1": 281, "symmetry": "A2", "relative_intensity": null, "raman_active": false, "kinetic_energy": "O 100%"}, {"frequency_cm-1": 282, "symmetry": "E (⊥ c)", "relative_intensity": 32, "raman_active": true, "kinetic_energy": "O 83%, Sb 16%"}, {"frequency_cm-1": 289, "symmetry": "B2", "relative_intensity": null, "raman_active": true, "kinetic_energy": "O 100%"}, {"frequency_cm-1": 309, "symmetry": "E (⊥ c)", "relative_intensity": 18, "raman_active": true, "kinetic_energy": "O 58%, V 41%"}, {"frequency_cm-1": 351, "symmetry": "E (⊥ c)", "relative_intensity": 39, "raman_active": true, "kinetic_energy": "V 63%, Sb 27%"}, {"frequency_cm-1": 381, "symmetry": "A1 (∥ c)", "relative_intensity": 0, "raman_active": true, "kinetic_energy": "V 55%, Sb 34%"}, {"frequency_cm-1": 390, "symmetry": "B1", "relative_intensity": null, "raman_active": true, "kinetic_energy": "V 71%, Sb 24%"}, {"frequency_cm-1": 408, "symmetry": "A2", "relative_intensity": null, "raman_active": false, "kinetic_energy": "O 100%"}, {"frequency_cm-1": 443, "symmetry": "E (⊥ c)", "relative_intensity": 8, "raman_active": true, "kinetic_energy": "O 96%", "motion": "stretches V–O"}, {"frequency_cm-1": 483, "symmetry": "A1 (∥ c)", "relative_intensity": 90, "raman_active": true, "kinetic_energy": "O 74%, V 15%", "motion": "stretches V–O"}, {"frequency_cm-1": 510, "symmetry": "B1", "relative_intensity": null, "raman_active": true, "kinetic_energy": "O 94%", "motion": "stretches V–O"}, {"frequency_cm-1": 518, "symmetry": "A1 (∥ c)", "relative_intensity": 1, "raman_active": true, "kinetic_energy": "O 91%", "motion": "stretches V–O"}, {"frequency_cm-1": 538, "symmetry": "E (⊥ c)", "relative_intensity": 28, "raman_active": true, "kinetic_energy": "O 95%", "motion": "stretches V–O"}, {"frequency_cm-1": 563, "symmetry": "B1", "relative_intensity": null, "raman_active": true, "kinetic_energy": "O 96%", "motion": "stretches V–O and Sb–O"}, {"frequency_cm-1": 572, "symmetry": "E (⊥ c)", "relative_intensity": 0, "raman_active": true, "kinetic_energy": "O 97%", "motion": "stretches Sb–O"}, {"frequency_cm-1": 620, "symmetry": "E (⊥ c)", "relative_intensity": 100, "raman_active": true, "kinetic_energy": "O 91%", "motion": "stretches Sb–O"}, {"frequency_cm-1": 652, "symmetry": "A1 (∥ c)", "relative_intensity": 0, "raman_active": true, "kinetic_energy": "O 100%", "motion": "stretches Sb–O"}, {"frequency_cm-1": 724, "symmetry": "A1 (∥ c)", "relative_intensity": 1, "raman_active": true, "kinetic_energy": "O 98%", "motion": "stretches Sb–O"}, {"frequency_cm-1": 728, "symmetry": "B1", "relative_intensity": null, "raman_active": true, "kinetic_energy": "O 98%", "motion": "stretches Sb–O and V–O"}, {"frequency_cm-1": 770, "symmetry": "B1", "relative_intensity": null, "raman_active": true, "kinetic_energy": "O 100%", "motion": "stretches Sb–O"}]}, "ground_state": {"method": "r²SCAN", "program": "dft", "energy_above_hull_meV_per_atom": 0, "magnetic_order": "ferromagnetic"}, "notes_on_the_results": {"notes": ["In r²SCAN the gap is under 0.3 eV, so the crystal was relaxed again in r²SCAN+U, with a U of 1 eV on V. These results are for that crystal, and the structure that is given is the one from which it began. The new cell is 0.3% larger, and its gap on the k-mesh is 0.67 eV. In our tests HSE06's electronic permittivity was 5% below the measured one in MnO, and 7 to 25% below PBEsol+U's in four oxides.", "The second strongest line, at 483 cm⁻¹, is 90% as strong as the strongest, so a small error could make them change places.", "The Born charges, as means over directions and each element's atoms, are 3.66 for V, 5.01 for Sb and −2.17 for O. A line's dipole needn't follow from the mean Born charges, since their principal values run from 2.62 to 4.88 for V and from −3.40 to −1.24 for O.", "The remaining notes are on the crystal's structure and ground state.", "The gap depends on the magnetic order: on the k-points of the final runs in r²SCAN, an order with opposed spins at +2.3 meV per V has a gap about 0.3 eV wider than the given order's.", "Without a U, the gap in r²SCAN of a compound with moments on an open d shell can be several times too narrow."]}, "run_times": {"this_property": ["r²SCAN+U single point, 5 runs (12 atoms, spin-polarised): from 5 s (32 k-points, light settings) to 20 s (256 k-points) on 4 vCPUs (AMD EPYC), summing to 52 s.", "r²SCAN+U search for the lowest filling of the orbitals, 2 runs (12 atoms, 3×3×3 k-mesh, spin-polarised, light settings): 6 to 20 s each on 4 vCPUs (AMD EPYC).", "r²SCAN+U relaxation (12 atoms, 192 k-points, spin-polarised, 6 steps): 15 s on 16 vCPUs (AMD EPYC).", "r²SCAN+U single point with band energies (12 atoms, 256 k-points, bands at 84 k-points, spin-polarised): 17 s on 16 vCPUs (AMD EPYC).", "r²SCAN+U single point with band energies (12 atoms, 256 k-points, bands at 6 k-points, spin-polarised): 22 s on 4 vCPUs (AMD EPYC).", "r²SCAN+U finite-difference Γ-point phonons with their ground state (12 atoms, 192 k-points, spin-polarised): 4.2 min on 16 vCPUs (AMD EPYC).", "r²SCAN+U single point with Berry-phase polarisation (12 atoms, 7×7×7 k-mesh, spin-polarised): 91 s on 4 vCPUs (AMD EPYC).", "r²SCAN+U single point with Berry-phase polarisation, 14 runs (12 atoms, 7×7×7 k-mesh, spin-polarised): 26 to 98 s each on 16 vCPUs (AMD EPYC), summing to 15 min.", "HSE06 single point (12 atoms, 4×4×4 k-mesh, spin-polarised): 73 s on 16 vCPUs (AMD EPYC).", "HSE06 DFPT permittivity and Born charges with their ground state (12 atoms, 4×4×4 k-mesh, 4×4×4 k-mesh for the field's response in a reduced basis, 8×8×8 k-mesh for the sum of the electric susceptibility, 3×3×3 k-mesh for the exact exchange in that response, spin-polarised): 18 min on 32 vCPUs (AMD EPYC).", "Together these used 16 vCPU-hours."]}}